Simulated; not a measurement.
{"formula": "ZnSnO3", "space_group": "R-3c", "property": "relaxed structure and formation energy", "method": {"name": "r²SCAN", "program": "dft", "known_error": "On oxides and halides in our tests, it missed measured formation enthalpies by 0.07 eV per atom and volumes by 1% on average. Its competing phases and elements may have used one too. Put on one zero, their energies agreed within 0.13 meV per atom in nine of ten, but about one magnetic run in fifty ended in another state."}, "notes": ["A learned potential took the relaxation's first steps, and DFT finished it. No distortion of lower symmetry was looked for, except any that an order of spins or orbitals brings, so the crystal may be unstable against one.", "The values with spin–orbit coupling rest on a further run, with no atom moved. All the others leave it out.", "The hull is built from a list of measured and predicted phases of these elements, in the same method. Most of those were relaxed by a learned potential and then loosely by DFT, which in a few left the potential's cell as it was.", "The formation energy is relative to hcp Zn, grey Sn and O₂ molecules.", "The gap of an oxide of Zn, Cd, In or tetravalent Sn in r²SCAN is often half the real one."], "structure": {"cell": {"a": 5.306, "c": 14.04}, "sites": [["Zn", "6a", 0, 0, 0.25], ["Sn", "6b", 0, 0, 0], ["O", "18e", 0.3611, 0, 0.25]], "relaxed_in": "r²SCAN", "before_relaxation": {"source": "a calculated one from the Open Quantum Materials Database", "space_group": "R-3c", "cell": {"a": 5.353, "c": 13.992}, "sites": [["Zn", "6a", 0, 0, 0.25], ["Sn", "6b", 0, 0, 0], ["O", "18e", 0.3608, 0, 0.25]]}}, "values": {"formation_energy_eV_per_atom": -1.726, "energy_above_hull_meV_per_atom": 50, "cohesive_energy_eV_per_atom": 4.38, "band_gap_eV": 2.02, "gap_is_direct": true, "least_direct_gap_eV": 2.02, "density_g_per_cm3": 6.76, "volume_Å3_per_atom": 11.41, "magnetic_order": "none", "formation_energy_with_spin_orbit_eV_per_atom": -1.721, "band_gap_with_spin_orbit_eV": 2.0, "least_direct_gap_with_spin_orbit_eV": 2.0, "dimensions_of_bonding": 3, "is_polar": false, "nearest_neighbours_Å": {"Zn–O": 1.92, "Sn–O": 2.06}, "neighbours": {"Zn": "3 O at 1.92 Å [ZnO₃ trigonal plane]", "Sn": "6 O at 2.06 Å [SnO₆ octahedron]", "O": "1 Zn at 1.92 Å and 2 Sn at 2.06 Å"}, "shortest_distances_of_other_pairs_Å": {"Zn–Sn": 3.28, "Zn–Zn": 3.85, "Sn–Sn": 3.85}, "lowest_mixture_of_other_formulas": [{"formula": "SnO2", "space_group": "P4_2/mnm", "share_of_atoms": 0.6, "formation_energy_eV_per_atom": -1.869, "structure_is_from": "the Materials Project"}, {"formula": "ZnO", "space_group": "P6_3mc", "share_of_atoms": 0.4, "formation_energy_eV_per_atom": -1.636, "structure_is_from": "the Materials Project"}], "energy_above_that_mixture_meV_per_atom": 50}, "measured": ["Measured on ZnSnO3 (phase not stated): band gap 3.5 eV (1e+20 carriers per cm³).", "Measured on ZnSnO3 (R-3): band gap 3.7 eV (powder, optical absorption).", "Measured on ZnSnO3 (R-3): optical gap 3.7 eV (at an unstated temperature, by optical absorption)."], "notes_on_the_results": {"notes": ["Through its 3 O, Zn shares corners with 6 Sn. Through its 6 O, Sn shares corners with 6 Zn and 6 Sn (Sn–O–Sn 138°).", "Another structure of this formula, one from the Materials Project in space group R3c, lies 18 meV per atom below the crystal. That structure has a formation energy of −1.744 eV per atom and 11.2 Å³ per atom, and is listed with 10 atoms in its primitive cell. On its own mesh of k-points, that structure's gap is 2.0 eV in r²SCAN. The Materials Project or the COD lists a sample in that space group.", "No moments survive from a start with parallel spins.", "The band gap is direct, at Γ."]}, "run_times": {"relaxation_and_ground_state": ["The learned potential PET-MAD, first guess at the structure, which DFT may not use (10 atoms): 9 s on 4 vCPUs (Intel Xeon).", "r²SCAN single point, 3 runs (10 atoms): from 5 s (4×4×4 k-mesh) to 9 s (7×7×7 k-mesh) on 4 vCPUs (AMD EPYC), summing to 23 s.", "r²SCAN relaxation (10 atoms, 108 k-points, 5 steps): 8 s on 4 vCPUs (AMD EPYC).", "r²SCAN single point with band energies, 2 runs (10 atoms, 108 k-points): 5 s (bands at 3 k-points) and 7 s (bands at 65 k-points) on 4 vCPUs (AMD EPYC).", "r²SCAN+SOC single point with band energies (10 atoms, 4×4×4 k-mesh, bands at 7 k-points): 14 s on 4 vCPUs (AMD EPYC).", "Together these used 4.4 vCPU-minutes."]}}